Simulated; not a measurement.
{"formula": "C17H14ClFN2O", "space_group": "P-1", "property": "band gap", "method": {"name": "HSE06, without phonons or spin–orbit coupling, but for the values that name the coupling", "program": "dft", "known_error": ""}, "notes": ["Coordinates of k are in the reciprocal axes of the conventional cell."], "structure": {"cell": {"a": 7.834, "b": 9.519, "c": 10.489, "alpha": 71.24, "beta": 73.47, "gamma": 78.96}, "sites": [["C", "2i", 0.021, 0.164, 0.0961], ["C", "2i", 0.0236, 0.4289, 0.7269], ["C", "2i", 0.0445, 1.0027, 0.321], ["C", "2i", 0.051, 0.41, 0.2992], ["C", "2i", 0.0983, 0.0689, 0.6719], ["C", "2i", 0.1028, 0.1216, 0.2069], ["C", "2i", 0.1201, 0.9072, 0.8997], ["C", "2i", 0.1802, 0.0212, 0.7819], ["C", "2i", 0.2465, 0.2088, 0.2039], ["C", "2i", 0.3526, 0.3874, 0.9908], ["C", "2i", 0.3443, 0.546, 0.3708], ["C", "2i", 0.3675, 0.6026, 0.7787], ["C", "2i", 0.3986, 0.229, 0.072], ["C", "2i", 0.4134, 0.4029, 0.4337], ["C", "2i", 0.4204, 0.6113, 0.2329], ["C", "2i", 0.4346, 0.4583, 0.8466], ["C", "2i", 0.4425, 0.6716, 0.6412], ["H", "2i", 0.0644, 0.2562, 0.006], ["H", "2i", 0.0477, 0.3987, 0.6311], ["H", "2i", 0.0639, 0.6449, 0.1893], ["H", "2i", 0.1081, 0.966, 0.4072], ["H", "2i", 0.1435, 0.1594, 0.5811], ["H", "2i", 0.1521, 0.4164, 0.7534], ["H", "2i", 0.1827, 0.8742, 0.9862], ["H", "2i", 0.2335, 0.607, 0.4276], ["H", "2i", 0.2945, 0.1617, 0.2985], ["H", "2i", 0.2526, 0.6578, 0.8367], ["H", "2i", 0.3571, 0.3506, 0.5421], ["H", "2i", 0.4067, 0.1475, 0.0172], ["H", "2i", 0.3859, 0.7822, 0.5916], ["H", "2i", 0.5289, 0.2195, 0.0948], ["O", "2i", -0.0058, 0.6838, 0.5886], ["N", "2i", 0.1723, 0.3667, 0.1932], ["N", "2i", 0.2293, 0.4613, 0.0636], ["Cl", "2i", 0.3643, 0.1054, 0.7727], ["F", "2i", 0.348, 0.7498, 0.1734]], "relaxed_in": "r²SCAN+rVV10", "starting_structure": "a measured one from the Crystallography Open Database"}, "values": {"band_gap_eV": 3.68, "gap_type": "indirect, but nearly direct", "valence_top_at": "zone-boundary point k = (0, 0, 0.5)", "conduction_bottom_at": "zone-boundary point k = (0, 0.5, 0)", "least_direct_gap_eV": 3.71, "least_direct_gap_at": "zone-boundary point k = (0, 0, 0.5)", "band_gap_with_spin_orbit_eV": 3.68}, "ground_state": {"method": "r²SCAN+rVV10", "program": "dft", "energy_above_hull_meV_per_atom": 278, "band_gap_eV": 2.9, "magnetic_order": "none"}, "notes_on_the_results": {"notes": ["Spin–orbit coupling doesn't change the gap in r²SCAN on this structure, and so is taken not to change HSE06's.", "The remaining notes are on the crystal's structure and ground state.", "Its volume ends 9% smaller than in the measured structure from which it began. The calculation leaves out thermal and zero-point expansion."]}, "run_times": {"this_property": ["HSE06 single point with band energies (72 atoms, 18 k-points, bands at 10 k-points): 64 s on 32 vCPUs (Intel Xeon).", "r²SCAN single point, 2 runs (72 atoms): 18 s (18 k-points) and 28 s (60 k-points) on 16 vCPUs (Intel Xeon).", "r²SCAN single point with band energies, 2 runs (72 atoms, 18 k-points): 73 s (bands at 96 k-points) and 95 s (bands at 91 k-points) on 16 vCPUs (Intel Xeon).", "r²SCAN+SOC single point with band energies (72 atoms, 18 k-points, with a search for the band edges over many further k-points): 66 s on 16 vCPUs (Intel Xeon).", "Together these used 1.8 vCPU-hours.", "Of these, the runs added for a study of the band edges with spin–orbit coupling (methods run: r²SCAN, r²SCAN+SOC) used 75 vCPU-minutes.", "A calculation may also rest on runs that weren't added for it."]}}